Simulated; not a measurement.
{"material": "amorphous SiO₂/largely crystalline HfO₂ with an oxide layer of 75% Ba and 25% Ca", "family": "dipole layers between amorphous silica and largely crystalline hafnia", "design": {"dopant": "Ca", "codopant": "Ba", "share": 75}, "added_cations_1e14_per_cm2": {"Ba": 5.44, "Ca": 1.81}, "method": "Learned potentials made this structure. NEP89 quenched the two films, and PET-MAD relaxed them, and then, with every mass set to 25 u, melted the middle of the stack at 5000 K, held it at 3200 K for 4.5 ps, cooled it to 1400 K in 9 ps and then to 100 K, and relaxed it. r²SCAN at 500 eV (PAW, Γ point, dipole correction) then relaxed it for up to 12 steps, towards 0.12 eV/Å. Atoms tagged 0 stayed where the potentials put them, and those tagged 2 moved as one body. The undoped stacks' and crystalline oxides' values were calculated beforehand in the DFT code, with the same PAW files. A threshold shift is the vacuum step of a blank, which is the same stack with a layer of HfO₂, less this stack's.", "check_against_measurements": "This method missed its check: for six elements, differences between mean shifts were 0.32 V off, where 0.25 was allowed and predicting no change gives 0.44. That supports a large change's direction, and not its size. The other quantities are unchecked. No measured shift was compared for Ba. No measured shift was compared for Ca.", "limits": "There is no silicon channel, gate metal or fixed charge, and the layer was put at the interface by hand. The potentials have no explicit long-range electrostatics. PET-MAD's energies favour large dipoles more than r²SCAN's do, so it probably exaggerates differences between layers. The slab's free faces can set its gap. The melt's height is fixed by an assumed volume for each oxide, which the added thickness mostly repeats.", "note": "This is one small glass. Its step scatters from glass to glass by 0.6 to 1.2 V, depending on the layer, so only the mean of many is a prediction. A state's shares are as the DFT code divides it among the atoms, and another division would give other shares.", "zero_of_the_shifts": "The blank only adds HfO₂ to HfO₂, which should shift nothing, yet its vacuum step lies 0.26 ± 0.05 V from that of the stack with no layer, for an unknown cause. So the zero of these shifts is unsure by about that much, and those from the blank were mostly more negative than the measured ones.", "threshold_shift_of_all_cells_V": {"mean": -1.33, "standard_error": 0.085, "cells": 128, "mean_from_the_stack_with_no_layer": -1.065}, "r2SCAN": {"vacuum_step_hafnia_less_silica_eV": -1.132, "slab_gap_eV": 3.998, "highest_filled_state_shares": {"O": 0.95, "Si": 0.04, "Hf": 0.0, "Ba": 0.01, "Ca": 0.0}, "lowest_empty_state_shares": {"O": 0.56, "Si": 0.04, "Hf": 0.11, "Ba": 0.28, "Ca": 0.02}, "threshold_shift_V": -0.207, "largest_force_left_eV_per_angstrom": 0.095, "dopants": {"Ba": {"effective_coordination_number": 4.24, "oxygen_bond_angstrom": 2.627, "share_of_its_oxygens_on_Si": 0.68, "share_of_its_oxygens_on_Hf": 0.54}, "Ca": {"effective_coordination_number": 5.39, "oxygen_bond_angstrom": 2.328, "share_of_its_oxygens_on_Si": 0.36, "share_of_its_oxygens_on_Hf": 0.73}}, "Si_O_Si_bridges": 40, "oxygens_on_one_Si": 16, "O_O_bonds": 0}, "structure_from_the_learned_potentials": {"cell_angstrom": [10.5, 10.5, 30.0], "elements": "O Si O O O O Si O O O Si O O O Si O O Si O Si O Si O O O Si O Si Si O Si Si O O O O Si O O O O O Si O O O O O Si Si Si Si O O O O O O O O Si O O Si Si Si O O Si O Si O Hf O O O Hf Hf Hf O O O Hf Hf O O O Hf Hf O O Hf O O O O Hf O O Hf Hf Hf O O O O O O Hf O Hf O O O O O Hf O Hf Hf O Hf O Hf O O O O O O Hf O Hf O O O O O Hf Hf O O O O Ba Ba Ca Ba O O Ba O Ba O O O Ba O O Ca", "tags": "1010111101100101101110101000101111011100001000010010101001000001011011002222222111221221121211111221122211222111212121212121212122112212121112111111111111111111", "positions_angstrom": [[6.112, 10.008, 13.82], [9.276, 6.598, 9.037], [9.828, 9.117, 11.224], [2.996, 5.014, 5.32], [7.226, 2.476, 11.191], [7.493, 6.924, 16.221], [8.826, 2.61, 11.678], [8.655, 10.395, 13.188], [1.563, 6.036, 7.051], [8.836, 6.604, 10.6], [9.872, 10.493, 12.082], [9.256, 2.443, 7.605], [2.486, 1.594, 9.045], [8.779, 2.733, 13.276], [8.118, 1.306, 7.494], [6.854, 10.402, 11.25], [3.973, 4.023, 12.11], [5.619, 5.34, 8.591], [3.086, 9.918, 13.725], [3.469, 0.672, 9.985], [7.594, 8.168, 12.381], [3.418, 9.474, 7.574], [2.678, 0.239, 11.306], [8.483, 7.932, 8.519], [2.872, 2.002, 13.341], [4.455, 5.193, 6.023], [5.246, 6.572, 5.661], [1.819, 4.564, 6.388], [7.218, 9.718, 12.689], [4.248, 5.209, 7.681], [2.374, 0.535, 12.866], [0.697, 4.014, 10.486], [6.129, 5.176, 12.841], [9.607, 3.842, 11.0], [0.328, 7.123, 8.984], [4.165, 6.742, 12.039], [7.902, 5.356, 16.699], [1.241, 5.439, 10.814], [0.644, 3.569, 8.892], [4.739, 2.2, 7.737], [10.146, 8.079, 6.61], [4.772, 8.794, 6.998], [9.071, 7.706, 11.793], [6.522, 4.073, 8.072], [7.016, 1.912, 6.46], [3.622, 9.763, 9.177], [6.17, 6.789, 8.119], [4.941, 1.32, 10.311], [5.922, 2.996, 6.981], [5.887, 7.631, 6.746], [6.577, 1.223, 10.34], [8.675, 8.676, 7.093], [0.721, 0.277, 12.985], [8.685, 10.321, 7.142], [9.569, 1.25, 11.128], [0.257, 4.085, 6.284], [2.465, 3.141, 6.909], [10.066, 7.205, 12.904], [2.119, 8.528, 7.427], [7.323, 1.287, 8.908], [10.026, 3.853, 7.738], [3.101, 0.407, 6.841], [5.366, 3.873, 5.721], [4.921, 5.392, 11.769], [0.922, 7.451, 7.49], [2.601, 0.443, 17.581], [9.353, 3.798, 18.999], [9.201, 5.213, 8.138], [2.51, 3.512, 12.666], [5.394, 5.23, 10.175], [3.167, 1.871, 7.589], [7.318, 8.254, 6.256], [9.712, 2.399, 23.15], [8.357, 9.403, 24.611], [3.106, 5.899, 24.621], [8.356, 5.898, 24.612], [9.724, 5.898, 23.144], [7.055, 4.146, 24.25], [9.724, 9.4, 23.142], [6.643, 7.778, 18.892], [7.212, 5.047, 18.186], [6.905, 9.413, 20.824], [1.81, 7.648, 24.25], [7.061, 7.649, 24.242], [3.784, 5.959, 20.917], [8.298, 0.663, 22.66], [5.907, 2.401, 24.678], [0.332, 2.543, 19.387], [8.004, 7.606, 20.552], [3.048, 4.141, 22.669], [6.808, 5.841, 20.605], [1.802, 0.651, 24.258], [7.178, 4.362, 15.621], [4.253, 9.452, 20.988], [1.528, 4.327, 19.301], [9.373, 5.957, 20.934], [5.527, 9.433, 19.263], [0.654, 2.399, 24.68], [5.577, 4.146, 22.866], [4.565, 9.648, 15.137], [3.106, 4.013, 20.494], [4.472, 5.899, 23.148], [0.328, 4.146, 22.867], [5.916, 5.904, 24.67], [7.11, 2.423, 20.217], [1.644, 1.727, 17.889], [3.06, 7.651, 22.666], [5.576, 0.653, 22.866], [4.46, 2.4, 23.157], [1.762, 2.257, 20.756], [3.032, 0.742, 20.671], [4.271, 2.324, 21.053], [5.917, 9.397, 24.672], [7.076, 0.16, 18.698], [5.587, 7.65, 22.854], [9.531, 2.374, 21.072], [7.055, 0.652, 24.249], [4.119, 7.782, 18.966], [4.471, 9.401, 23.15], [0.212, 9.266, 19.238], [3.098, 2.402, 24.638], [2.871, 7.817, 20.536], [8.299, 4.14, 22.662], [8.079, 4.172, 20.517], [0.665, 5.902, 24.674], [4.803, 5.849, 17.009], [3.106, 9.402, 24.622], [9.84, 0.667, 19.102], [0.328, 0.653, 22.867], [3.047, 0.663, 22.671], [5.403, 5.965, 18.861], [1.316, 7.428, 19.36], [1.803, 4.146, 24.257], [8.348, 2.401, 24.629], [3.454, 0.519, 16.217], [0.339, 7.65, 22.857], [4.528, 4.159, 19.134], [8.312, 7.651, 22.656], [8.171, 0.658, 20.438], [7.677, 8.694, 17.181], [9.488, 9.311, 20.971], [0.664, 9.396, 24.673], [8.943, 9.786, 16.3], [1.719, 9.662, 20.551], [5.955, 2.485, 17.924], [6.133, 2.883, 13.648], [5.685, 6.28, 14.868], [1.999, 7.633, 11.51], [1.605, 9.648, 17.654], [9.135, 8.007, 18.724], [2.592, 6.886, 16.845], [9.518, 5.339, 16.666], [9.889, 5.028, 13.986], [4.08, 7.837, 15.146], [1.566, 2.97, 11.419], [5.79, 9.408, 16.848], [10.156, 1.057, 15.477], [3.831, 0.382, 18.762], [1.829, 4.401, 13.784], [10.336, 5.799, 18.799]]}, "structure_after_r2SCAN": {"cell_angstrom": [10.5, 10.5, 30.0], "elements": "O Si O O O O Si O O O Si O O O Si O O Si O Si O Si O O O Si O Si Si O Si Si O O O O Si O O O O O Si O O O O O Si Si Si Si O O O O O O O O Si O O Si Si Si O O Si O Si O Hf O O O Hf Hf Hf O O O Hf Hf O O O Hf Hf O O Hf O O O O Hf O O Hf Hf Hf O O O O O O Hf O Hf O O O O O Hf O Hf Hf O Hf O Hf O O O O O O Hf O Hf O O O O O Hf Hf O O O O Ba Ba Ca Ba O O Ba O Ba O O O Ba O O Ca", "tags": "1010111101100101101110101000101111011100001000010010101001000001011011002222222111221221121211111221122211222111212121212121212122112212121112111111111111111111", "positions_angstrom": [[5.947, 9.714, 13.657], [9.276, 6.598, 9.037], [9.842, 8.916, 11.28], [2.996, 5.014, 5.32], [7.185, 2.284, 11.192], [7.152, 6.206, 15.919], [8.783, 2.402, 11.638], [8.505, 10.204, 13.108], [1.563, 6.036, 7.051], [8.827, 6.483, 10.58], [9.784, 10.327, 12.066], [9.256, 2.443, 7.605], [2.486, 1.594, 9.045], [8.773, 2.444, 13.232], [8.118, 1.306, 7.494], [6.783, 10.196, 11.122], [3.938, 3.774, 12.0], [5.619, 5.34, 8.591], [2.985, 9.701, 13.441], [3.414, 0.646, 9.987], [7.531, 7.95, 12.292], [3.418, 9.474, 7.574], [2.493, 0.269, 11.227], [8.483, 7.932, 8.519], [2.753, 1.868, 13.356], [4.455, 5.193, 6.023], [5.246, 6.572, 5.661], [1.819, 4.564, 6.388], [7.104, 9.481, 12.566], [4.248, 5.209, 7.681], [2.225, 0.431, 12.804], [0.605, 3.945, 10.503], [6.22, 4.682, 12.753], [9.516, 3.665, 10.957], [0.328, 7.123, 8.984], [4.336, 6.393, 12.352], [7.556, 4.662, 16.477], [1.091, 5.376, 10.895], [0.644, 3.569, 8.892], [4.739, 2.2, 7.737], [10.146, 8.079, 6.61], [4.772, 8.794, 6.998], [9.055, 7.524, 11.818], [6.522, 4.073, 8.072], [7.016, 1.912, 6.46], [3.622, 9.763, 9.177], [6.17, 6.789, 8.119], [4.902, 1.246, 10.348], [5.922, 2.996, 6.981], [5.887, 7.631, 6.746], [6.532, 1.082, 10.299], [8.675, 8.676, 7.093], [0.59, 0.161, 13.014], [8.685, 10.321, 7.142], [9.516, 1.046, 11.054], [0.257, 4.085, 6.284], [2.465, 3.141, 6.909], [9.971, 6.996, 12.988], [2.119, 8.528, 7.427], [7.323, 1.287, 8.908], [10.026, 3.853, 7.738], [3.101, 0.407, 6.841], [5.366, 3.873, 5.721], [5.003, 5.077, 11.768], [0.922, 7.451, 7.49], [2.315, -0.103, 17.253], [9.019, 3.189, 18.654], [9.201, 5.213, 8.138], [2.481, 3.39, 12.662], [5.352, 5.194, 10.16], [3.167, 1.871, 7.589], [7.318, 8.254, 6.256], [9.357, 1.794, 22.777], [8.002, 8.798, 24.237], [2.752, 5.294, 24.247], [8.002, 5.293, 24.238], [9.37, 5.293, 22.77], [6.7, 3.541, 23.876], [9.37, 8.795, 22.768], [6.294, 7.163, 18.564], [6.891, 4.468, 18.0], [6.561, 8.823, 20.473], [1.455, 7.043, 23.877], [6.707, 7.044, 23.868], [3.442, 5.372, 20.507], [7.944, 0.058, 22.287], [5.552, 1.796, 24.305], [-0.003, 1.955, 19.076], [7.643, 6.997, 20.208], [2.694, 3.536, 22.296], [6.418, 5.273, 20.331], [1.447, 0.046, 23.884], [6.838, 3.517, 15.579], [3.896, 8.854, 20.629], [1.185, 3.735, 18.968], [9.01, 5.347, 20.566], [5.21, 8.842, 18.907], [0.3, 1.794, 24.306], [5.223, 3.541, 22.492], [4.338, 9.21, 14.895], [2.766, 3.407, 20.134], [4.118, 5.294, 22.774], [-0.026, 3.541, 22.494], [5.562, 5.299, 24.297], [6.765, 1.824, 19.86], [1.37, 1.176, 17.596], [2.706, 7.046, 22.292], [5.222, 0.048, 22.492], [4.105, 1.795, 22.783], [1.415, 1.667, 20.442], [2.679, 0.152, 20.314], [3.93, 1.716, 20.673], [5.563, 8.792, 24.298], [6.777, -0.446, 18.335], [5.232, 7.046, 22.48], [9.19, 1.735, 20.702], [6.7, 0.047, 23.876], [3.767, 7.216, 18.607], [4.117, 8.796, 22.776], [-0.136, 8.678, 18.828], [2.743, 1.797, 24.265], [2.517, 7.246, 20.155], [7.944, 3.535, 22.288], [7.682, 3.599, 20.123], [0.31, 5.297, 24.301], [4.473, 5.318, 16.697], [2.751, 8.797, 24.248], [9.514, 0.094, 18.666], [-0.026, 0.048, 22.493], [2.692, 0.058, 22.298], [5.006, 5.398, 18.571], [0.977, 6.856, 18.947], [1.449, 3.541, 23.883], [7.994, 1.796, 24.256], [3.245, 0.07, 15.946], [-0.016, 7.045, 22.484], [4.171, 3.559, 18.764], [7.957, 7.046, 22.283], [7.843, 0.067, 20.064], [7.4, 7.983, 16.866], [9.159, 8.736, 20.574], [0.31, 8.791, 24.3], [8.758, 9.01, 16.052], [1.364, 9.083, 20.129], [5.572, 1.889, 17.563], [5.968, 2.36, 13.524], [5.263, 5.863, 14.584], [2.069, 7.343, 12.002], [1.289, 9.126, 17.239], [8.791, 7.362, 18.398], [2.213, 6.273, 16.445], [9.175, 4.702, 16.4], [9.793, 4.702, 13.857], [3.63, 7.465, 14.84], [1.453, 2.912, 11.469], [5.524, 8.774, 16.531], [9.79, 0.539, 15.531], [3.523, -0.23, 18.429], [1.938, 4.398, 13.769], [10.009, 5.196, 18.492]]}, "run_times": ["melt and quench of 2 cells with the learned potential PET-MAD, 64 runs (160 atoms): 2,040 to 4,809 s each on 4 vCPUs (AMD EPYC, Intel Xeon).", "r²SCAN relaxation, 128 runs (160 atoms): 93 to 1,182 s each on 16 vCPUs (AMD EPYC, Intel Xeon).", "HSE06 single point, 4 runs (160 atoms): 399 to 710 s each on 16 vCPUs (AMD EPYC, Intel Xeon)."]}